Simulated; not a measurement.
{"series": "Ions by the loss of Br from BF₃₋ₙBrₙ, in the gas", "what_changes": "the number of F ligands that Br replaces, n", "about": "These values are gathered from the members' own records, and the series may have further members that aren't given here. A pair of members is compared in the methods that have both. The methods disagree on it if two put it in opposite orders, each by more than any stated margin, and it's otherwise too close to tell if one is within that margin. Signs are counted likewise. A percentage is null where the mean size is within the margin. Agreement between methods doesn't show that they're right.", "quantities": [{"quantity": "the threshold at 0 K of dissociative attachment, with the electron on what is lost, in eV", "methods_and_checks": ["A threshold is the least energy that an electron has to bring for the parts at rest, with no barrier or resonance calculated, and a negative one means that the step gives out energy. Single points in PySCF, in a triple-zeta basis with diffuse functions (quadruple zeta for CCSD(T)), on ωB97X-D3(BJ) structures, with a shared spin–orbit shift and, unless the value is vertical, zero-point energy. A member may never have been made. Each ion has the lowest form that any start reached. Other isomers weren't searched for, and may lie lower. Thresholds of attachment aren't checked against measurements."], "members": [{"member": "e⁻ + BF2Br → BF2 + Br⁻", "ωB97M-V": 1.18, "PBE0-D3(BJ)": 1.09, "r²SCAN-D4": 1.0, "B2GP-PLYP-D3(BJ)": 1.08, "CCSD(T)": 1.11}, {"member": "e⁻ + BFBr2 → BFBr + Br⁻", "ωB97M-V": 1.09, "PBE0-D3(BJ)": 1.0, "r²SCAN-D4": 0.89, "B2GP-PLYP-D3(BJ)": 1.01, "CCSD(T)": 1.01}, {"member": "e⁻ + BBr3 → BBr2 + Br⁻", "ωB97M-V": 1.02, "PBE0-D3(BJ)": 0.93, "r²SCAN-D4": 0.8, "B2GP-PLYP-D3(BJ)": 0.96, "CCSD(T)": 0.93}], "agreement": {"margin": 0.05, "all methods": {"on_each_member's_sign": {"agree": 3, "disagree": 0}, "on_each_pair's_order": {"agree": 2, "disagree": 0, "too_close_to_tell": 1}}, "PBE0-D3(BJ) against ωB97M-V": {"on_each_member's_sign": {"agree": 3, "disagree": 0}, "on_each_pair's_order": {"agree": 3, "disagree": 0}, "mean_difference": -0.09, "mean_absolute_difference_as_percent_of_the_mean_size": 8.2, "mean_absolute_difference_in_changes_between_members_as_percent_of_their_mean_size": 0.0}, "r²SCAN-D4 against ωB97M-V": {"on_each_member's_sign": {"agree": 3, "disagree": 0}, "on_each_pair's_order": {"agree": 3, "disagree": 0}, "mean_difference": -0.2, "mean_absolute_difference_as_percent_of_the_mean_size": 18.2, "mean_absolute_difference_in_changes_between_members_as_percent_of_their_mean_size": 25.0}, "B2GP-PLYP-D3(BJ) against ωB97M-V": {"on_each_member's_sign": {"agree": 3, "disagree": 0}, "on_each_pair's_order": {"agree": 2, "disagree": 0, "too_close_to_tell": 1}, "mean_difference": -0.08, "mean_absolute_difference_as_percent_of_the_mean_size": 7.3, "mean_absolute_difference_in_changes_between_members_as_percent_of_their_mean_size": 25.0}, "CCSD(T) against ωB97M-V": {"on_each_member's_sign": {"agree": 3, "disagree": 0}, "on_each_pair's_order": {"agree": 3, "disagree": 0}, "mean_difference": -0.08, "mean_absolute_difference_as_percent_of_the_mean_size": 7.3, "mean_absolute_difference_in_changes_between_members_as_percent_of_their_mean_size": 12.5}}}, {"quantity": "the threshold at 0 K of dissociative ionisation, in eV", "methods_and_checks": ["A threshold is the least energy that an electron has to bring for the parts at rest, with no barrier or resonance calculated, and a negative one means that the step gives out energy. Single points in PySCF, in a triple-zeta basis with diffuse functions (quadruple zeta for CCSD(T)), on ωB97X-D3(BJ) structures, with a shared spin–orbit shift and, unless the value is vertical, zero-point energy. A member may never have been made. Each ion has the lowest form that any start reached. Other isomers weren't searched for, and may lie lower. The check that follows covers only the members that are marked as within it. On 16 measured thresholds of dissociative ionisation (of halomethanes, three hydrides and three carbonyls), ωB97M-V is off by a mean of 0.25 eV (2.1%), which passes the limit of 3% that was set beforehand, as do its trends."], "members": [{"member": "e⁻ + BFBr2 → BFBr⁺ + Br + 2 e⁻", "ωB97M-V": 11.89, "PBE0-D3(BJ)": 12.07, "r²SCAN-D4": 12.08, "B2GP-PLYP-D3(BJ)": 11.91, "CCSD(T)": 11.96}, {"member": "e⁻ + BBr3 → BBr2⁺ + Br + 2 e⁻", "ωB97M-V": 11.26, "PBE0-D3(BJ)": 11.41, "r²SCAN-D4": 11.37, "B2GP-PLYP-D3(BJ)": 11.26, "CCSD(T)": 11.31}], "agreement": {"margin": 0.05, "all methods": {"on_each_member's_sign": {"agree": 2, "disagree": 0}, "on_each_pair's_order": {"agree": 1, "disagree": 0}}, "PBE0-D3(BJ) against ωB97M-V": {"on_each_member's_sign": {"agree": 2, "disagree": 0}, "on_each_pair's_order": {"agree": 1, "disagree": 0}, "mean_difference": 0.165, "mean_absolute_difference_as_percent_of_the_mean_size": 1.4, "mean_absolute_difference_in_changes_between_members_as_percent_of_their_mean_size": 4.8}, "r²SCAN-D4 against ωB97M-V": {"on_each_member's_sign": {"agree": 2, "disagree": 0}, "on_each_pair's_order": {"agree": 1, "disagree": 0}, "mean_difference": 0.15, "mean_absolute_difference_as_percent_of_the_mean_size": 1.3, "mean_absolute_difference_in_changes_between_members_as_percent_of_their_mean_size": 12.7}, "B2GP-PLYP-D3(BJ) against ωB97M-V": {"on_each_member's_sign": {"agree": 2, "disagree": 0}, "on_each_pair's_order": {"agree": 1, "disagree": 0}, "mean_difference": 0.01, "mean_absolute_difference_as_percent_of_the_mean_size": 0.1, "mean_absolute_difference_in_changes_between_members_as_percent_of_their_mean_size": 3.2}, "CCSD(T) against ωB97M-V": {"on_each_member's_sign": {"agree": 2, "disagree": 0}, "on_each_pair's_order": {"agree": 1, "disagree": 0}, "mean_difference": 0.06, "mean_absolute_difference_as_percent_of_the_mean_size": 0.5, "mean_absolute_difference_in_changes_between_members_as_percent_of_their_mean_size": 3.2}}}, {"quantity": "the threshold at 0 K of dissociative attachment, with the electron on what remains, in eV", "methods_and_checks": ["A threshold is the least energy that an electron has to bring for the parts at rest, with no barrier or resonance calculated, and a negative one means that the step gives out energy. Single points in PySCF, in a triple-zeta basis with diffuse functions (quadruple zeta for CCSD(T)), on ωB97X-D3(BJ) structures, with a shared spin–orbit shift and, unless the value is vertical, zero-point energy. A member may never have been made. Each ion has the lowest form that any start reached. Other isomers weren't searched for, and may lie lower. Thresholds of attachment aren't checked against measurements."], "members": [{"member": "e⁻ + BFBr2 → BFBr⁻ + Br", "ωB97M-V": 2.57, "PBE0-D3(BJ)": 2.83, "r²SCAN-D4": 2.84, "B2GP-PLYP-D3(BJ)": 2.7, "CCSD(T)": 2.55}, {"member": "e⁻ + BBr3 → BBr2⁻ + Br", "ωB97M-V": 2.56, "PBE0-D3(BJ)": 2.75, "r²SCAN-D4": 2.74, "B2GP-PLYP-D3(BJ)": 2.7, "CCSD(T)": 2.47}], "agreement": {"margin": 0.05, "all methods": {"on_each_member's_sign": {"agree": 2, "disagree": 0}, "on_each_pair's_order": {"agree": 0, "disagree": 0, "too_close_to_tell": 1}}, "PBE0-D3(BJ) against ωB97M-V": {"on_each_member's_sign": {"agree": 2, "disagree": 0}, "on_each_pair's_order": {"agree": 0, "disagree": 0, "too_close_to_tell": 1}, "mean_difference": 0.225, "mean_absolute_difference_as_percent_of_the_mean_size": 8.8, "mean_absolute_difference_in_changes_between_members_as_percent_of_their_mean_size": null}, "r²SCAN-D4 against ωB97M-V": {"on_each_member's_sign": {"agree": 2, "disagree": 0}, "on_each_pair's_order": {"agree": 0, "disagree": 0, "too_close_to_tell": 1}, "mean_difference": 0.225, "mean_absolute_difference_as_percent_of_the_mean_size": 8.8, "mean_absolute_difference_in_changes_between_members_as_percent_of_their_mean_size": null}, "B2GP-PLYP-D3(BJ) against ωB97M-V": {"on_each_member's_sign": {"agree": 2, "disagree": 0}, "on_each_pair's_order": {"agree": 0, "disagree": 0, "too_close_to_tell": 1}, "mean_difference": 0.135, "mean_absolute_difference_as_percent_of_the_mean_size": 5.3, "mean_absolute_difference_in_changes_between_members_as_percent_of_their_mean_size": null}, "CCSD(T) against ωB97M-V": {"on_each_member's_sign": {"agree": 2, "disagree": 0}, "on_each_pair's_order": {"agree": 0, "disagree": 0, "too_close_to_tell": 1}, "mean_difference": -0.055, "mean_absolute_difference_as_percent_of_the_mean_size": 2.1, "mean_absolute_difference_in_changes_between_members_as_percent_of_their_mean_size": null}}}]}